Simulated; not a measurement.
{"formula": "Cs2TeBr4Cl2", "space_group": "I4/mmm", "property": "orbital make-up of the electronic states", "method": {"name": "r²SCAN+rVV10, with Löwdin's projections of the states", "program": "our DFT code", "known_error": "In our tests on 61 crystals, our DFT code and VASP agreed within 0.05 eV on a centre and 1 point on a share nine times in ten, but another choice of orbitals often changes a share by 10 to 60% of itself, and typically moves a centre by 0.1 eV, or by 0.3 for an early metal's d and 0.7 for a metal's p."}, "notes": ["Our DFT code projects the states on free atoms' orbitals, made orthogonal by Löwdin's method, and our own script averages over energy, so counts and shares are approximate.", "A shell's centre is the mean energy of the middle 80% of its filled states, over all its element's atoms, and its marks are the means around their 10% and 90% points. Its count includes its share of the bonds, so a formally empty shell has one too.", "Energies are from the valence-band top, and states are counted down to −17 eV. A shell may have gaps between its marks, so its centre is a mean and needn't be a level. Weight in a distant band can pull a mark far out, and the centre too.", "The shares of the highest filled and the lowest empty state are means over any states that are degenerate with them. Those within 0.3 eV can differ, since a flatter band nearby can outweigh that state.", "The rest of the states lies in shells that aren't named, such as most elements' outer s, or in no orbital, as between the atoms. Most metals' empty p shells aren't projected on, so their neighbours' counts and shares take in part of that weight.", "The empty d shell of Cs isn't projected on, so the other atoms' shares take in part of that weight.", "These states are calculated without spin–orbit coupling, which would split Br 4p, Cs 5p and Te 5p.", "The remaining notes are on the crystal's structure and ground state.", "The gap of a halide in r²SCAN+rVV10 is typically 25 to 35% too narrow, by our tests."], "structure": {"cell": {"a": 7.583, "c": 10.707}, "sites": [["Cs", "4d", 0, 0.5, 0.25], ["Te", "2a", 0, 0, 0], ["Br", "8h", 0.2531, 0.2531, 0], ["Cl", "4e", 0, 0, 0.2387]], "relaxed_in": "r²SCAN+rVV10", "starting_structure": "a calculated one from the Open Quantum Materials Database"}, "values": {"filled_shells": {"Cs 5p": {"electrons_per_atom": 6.0, "centre_eV": -6.97, "lower_mark_eV": -7.0, "upper_mark_eV": -6.9}, "Te 5s": {"electrons_per_atom": 2.0, "centre_eV": -10.82, "lower_mark_eV": -15.5, "upper_mark_eV": -1.3}, "Te 5p": {"electrons_per_atom": 2.8, "centre_eV": null, "lower_mark_eV": null, "upper_mark_eV": -4.3}, "Br 4p": {"electrons_per_atom": 5.4, "centre_eV": -1.72, "lower_mark_eV": -3.8, "upper_mark_eV": -0.8}, "Cl 3p": {"electrons_per_atom": 5.5, "centre_eV": -2.24, "lower_mark_eV": -4.3, "upper_mark_eV": -1.2}}, "shares_within_0.3_eV_of_the_valence_band_top_percent": {"Br 4p": 64, "Cl 3p": 20, "Te 5s": 15, "the rest": 1}, "shares_within_0.3_eV_of_the_conduction_band_bottom_percent": {"Te 5p": 52, "Br 4p": 34, "Cl 3p": 6, "the rest": 8}, "shares_of_the_highest_filled_state_percent": {"Br 4p": 69, "Cl 3p": 15, "Te 5s": 15, "the rest": 1}, "shares_of_the_lowest_empty_state_percent": {"Te 5p": 54, "Br 4p": 30, "Cl 3p": 7, "the rest": 9}}, "ground_state": {"method": "r²SCAN+rVV10", "program": "our DFT code", "energy_above_hull_meV_per_atom": 4, "magnetic_order": "none"}, "notes_on_the_results": {"notes": ["Part of Te 5p lies far down, among the s bands, which pull its lower mark down to −13.0 eV, and can pull its centre too, which comes out at −5.30 eV, so neither is given as a value.", "The highest energy at which Cs 5p holds most of the states is −6.88 eV, and the next band begins 1.80 eV above that.", "The remaining notes are on the crystal's structure and ground state.", "The crystal's relaxation began in space group I4/m with 9 atoms in the primitive cell, and ended within 0.03 Å of the higher symmetry of space group I4/mmm."]}, "run_times": {"this_property": ["Our DFT code, r²SCAN+rVV10 single point with density of states (9 atoms, 5×5×5 k-mesh, 11×11×11 k-mesh for the density of states): 29 s on 16 vCPUs (Intel Xeon)."]}}